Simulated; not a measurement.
{"material": "BiAlO₃/Na₀.₅Ag₀.₅SbO₃ on Na₀.₅Ag₀.₅SbO₃(001)", "family": "junctions of perovskite oxides", "design": {"substrate": "Na0.5Ag0.5SbO3", "face": "001", "first": "BiAlO3", "second": "Na0.5Ag0.5SbO3"}, "junction": "BiAlO₃/Na₀.₅Ag₀.₅SbO₃ on Na₀.₅Ag₀.₅SbO₃(001)", "structure": "perovskite", "substrate": "Na₀.₅Ag₀.₅SbO₃", "face": "(001)", "method": {"program": "dft", "version": "0.2.0 for most permittivities and relaxations of superlattices", "settings": "PAW at 520 eV. Each layer is relaxed in r²SCAN as a strained bulk crystal. Its band edges are those of a dielectric-dependent hybrid, which is PBE0 with its share of exact exchange set once to the inverse of the layer's electronic permittivity in r²SCAN. r²SCAN adds the shifts from a finer k-mesh and from spin–orbit coupling. The potentials at the atoms of an r²SCAN superlattice line up the two layers, whose middles are held while the interfaces relax, and the barriers are the mean of its two interfaces'."}, "check_against_measurements": {"summary": "The barrier for holes was compared with five measured junctions (Schafranek et al., 2011; Treske et al., 2015; Baniecki et al., 2017; Kim et al., 2019; Hoffmann et al., 2026), which are too few for a verdict. Two of the five are photoemission values that their authors think 0.3 and 0.4 eV too small, and two more junctions were left out since laboratories disagree. Its mean error was 0.58 eV in a value, more than the measured values' mean size of 0.34 eV, and 0.43 eV in a change between two junctions, which beats predicting no change (0.73 eV) only through one of the five. Two barriers calculated as 1.1 eV were measured as 0.16 and 0.30 eV, and one calculated as −0.54 eV as 0.15 eV. HSE06, which hadn't been chosen beforehand, did better on the same five, with 0.37 eV in a value and 0.16 eV in a change. The barrier for electrons did worse than predicting no change, with a mean error of 1.2 eV on six junctions, whose values were derived from valence offsets and gaps, or from tunnelling fits that their authors call underestimates (Kim et al., 2017 and 2019; Cho et al., 2021). Alloys and the gaps are unchecked.", "properties": {"barrier for holes": {"bar": "missed, with too few cases, an error in a change of 0.43 eV, against a bar of 0.35 and 0.73 for predicting no change, and an error in a value of 0.58 eV, against a bar of 0.17", "least_change_taken_as_resolved": "0.75 eV"}}, "failed": {"barrier for electrons": "an error in a change of 0.83 eV, against a bar of 0.13 and 0.27 for predicting no change"}}, "warnings": "An alloy is one small ordered cell, the interfaces are undoped, and the atoms don't vibrate. Whether a layer could be grown, or would relax its strain, separate or take another structure, is untested. Each bulk layer keeps a centre of inversion, so a ferroelectric is calculated unpolarised. The superlattice's free planes can polarise. In five junctions with a titanate, barring their moves in the plane changed the r²SCAN line-up by up to 0.05 eV. Relaxed in the DFT code's r²SCAN, eleven alloys' lattice constants lay from 0.1% below to 0.8% above the interpolated ones, so an alloy's strains can be out by that much. Two B cations in equal amounts are in rock-salt order, whose gap may be far from a random alloy's. The layers share an AO plane at one interface and a BO₂ plane at the other, and the barriers are the mean of the two. Those planes leave no charge even where the cations' valences differ, so any electron gas is left out.", "definitions": "The barrier for electrons is the second layer's conduction edge less the first's, and that for holes is the first's valence edge less the second's. Of the four methods, the last is the result, and the only one that the check against measurements speaks of. The substrate only sets the lattice in the plane. Strain is positive under tension, against a lattice that in an alloy is interpolated linearly between calculated ones.", "barriers_from_the_first_layer_into_the_second_eV": {"r²SCAN": {"electrons": -1.607, "holes": -0.444}, "HSE06": {"electrons": -1.632, "holes": -0.139}, "dielectric-dependent hybrid": {"electrons": -1.57, "holes": -0.033}, "that hybrid with spin–orbit coupling": {"electrons": -1.098, "holes": -0.137}}, "calculated_alignment": "straddling (type I)", "layers": [{"material": "BiAlO₃", "is_an_ordered_model_of_an_alloy": false, "strains_along_the_cell_vectors_in_the_plane_percent": [2.32, 2.32], "principal_strains_in_the_plane_percent": [2.32, 2.32], "strain_along_the_growth_percent": -1.29, "mean_bonds_A": {"Al–O": 1.934}, "mean_B_O_B_angles_degrees": {"in the plane": 164.3, "across the plane": 159.8}, "electronic_permittivity_r2scan": 5.72, "share_of_exact_exchange": 0.175, "orbitals_of_the_edges_r2scan": {"valence": {"O 2s": 0.005, "O 2p": 0.837, "Al 3p": 0.007, "Bi 6s": 0.126, "Bi 6p": 0.024}, "conduction": {"O 2s": 0.123, "O 2p": 0.08, "Al 3s": 0.012, "Bi 6p": 0.784}}, "gap_eV": {"r²SCAN": 2.502, "HSE06": 3.142, "dielectric-dependent hybrid": 3.289, "that hybrid with spin–orbit coupling": 2.872}, "structure_before_relaxing_A": {"symbols": ["O", "O", "O", "O", "O", "O", "O", "O", "O", "O", "O", "O", "Al", "Al", "Al", "Al", "Bi", "Bi", "Bi", "Bi"], "cell": [[5.474, 0.0, 0.0], [0.0, 5.474, 0.0], [0.0, 0.0, 7.461709]], "positions": [[1.23165, 1.50535, -0.186568], [3.96865, 1.23165, 0.186568], [1.50535, 4.24235, -0.186568], [4.24235, 3.96865, 0.186568], [0.273662, 0.0, 1.865427], [2.463338, 2.737, 1.865427], [1.23165, 1.50535, 3.917423], [3.96865, 1.23165, 3.544286], [1.50535, 4.24235, 3.917423], [4.24235, 3.96865, 3.544286], [-0.273662, 0.0, 5.596282], [3.010662, 2.737, 5.596282], [0.0, 0.0, 0.0], [2.737, 2.737, 0.0], [0.0, 0.0, 3.730855], [2.737, 2.737, 3.730855], [2.737, 0.0, 1.865427], [0.0, 2.737, 1.865427], [2.737, 0.0, 5.596282], [0.0, 2.737, 5.596282]]}, "structure_after_relaxing_A": {"symbols": ["O", "O", "O", "O", "O", "O", "O", "O", "O", "O", "O", "O", "Al", "Al", "Al", "Al", "Bi", "Bi", "Bi", "Bi"], "cell": [[5.474, 0.0, 0.0], [0.0, 5.474, 0.0], [0.0, 0.0, 7.46713]], "positions": [[1.408315, 1.330054, 7.206513], [4.145315, 1.406946, 0.260617], [1.328685, 4.067054, 7.206513], [4.065685, 4.143946, 0.260617], [0.305095, 0.133444, 1.866783], [2.431905, 2.870444, 1.866783], [1.408315, 1.330054, 3.994182], [4.145315, 1.406946, 3.472948], [1.328685, 4.067054, 3.994182], [4.065685, 4.143946, 3.472948], [5.168905, -0.133444, 5.600348], [3.042095, 2.603556, 5.600348], [0.0, -0.0, -0.0], [2.737, 2.737, -0.0], [0.0, -0.0, 3.733565], [2.737, 2.737, 3.733565], [2.829111, -0.300399, 1.866783], [-0.092111, 2.436601, 1.866783], [2.644889, 0.300399, 5.600348], [0.092111, 3.037399, 5.600348]]}}, {"material": "Na₀.₅Ag₀.₅SbO₃", "is_an_ordered_model_of_an_alloy": true, "strains_along_the_cell_vectors_in_the_plane_percent": [0.0, 0.0], "principal_strains_in_the_plane_percent": [0.0, 0.0], "strain_along_the_growth_percent": 0.16, "mean_bonds_A": {"Sb–O": 1.989}, "mean_B_O_B_angles_degrees": {"in the plane": 153.7, "across the plane": 153.4}, "electronic_permittivity_r2scan": 4.91, "share_of_exact_exchange": 0.204, "orbitals_of_the_edges_r2scan": {"valence": {"O 2s": 0.006, "O 2p": 0.382, "Ag 4d": 0.608}, "conduction": {"O 2s": 0.188, "O 2p": 0.403, "Sb 5s": 0.291, "Na 3s": 0.045, "Ag 5s": 0.051, "Ag 4d": 0.02}}, "gap_eV": {"r²SCAN": 0.451, "HSE06": 1.371, "dielectric-dependent hybrid": 1.686, "that hybrid with spin–orbit coupling": 1.638}, "structure_before_relaxing_A": {"symbols": ["O", "O", "O", "O", "O", "O", "O", "O", "O", "O", "O", "O", "Sb", "Sb", "Sb", "Sb", "Na", "Ag", "Na", "Ag"], "cell": [[5.474, 0.0, 0.0], [0.0, 5.474, 0.0], [0.0, 0.0, 7.741]], "positions": [[1.23165, 1.50535, -0.193535], [3.96865, 1.23165, 0.193535], [1.50535, 4.24235, -0.193535], [4.24235, 3.96865, 0.193535], [0.273686, 0.0, 1.93525], [2.463314, 2.737, 1.93525], [1.23165, 1.50535, 4.064035], [3.96865, 1.23165, 3.676965], [1.50535, 4.24235, 4.064035], [4.24235, 3.96865, 3.676965], [-0.273686, 0.0, 5.80575], [3.010686, 2.737, 5.80575], [0.0, 0.0, 0.0], [2.737, 2.737, 0.0], [0.0, 0.0, 3.8705], [2.737, 2.737, 3.8705], [2.737, 0.0, 1.93525], [0.0, 2.737, 1.93525], [2.737, 0.0, 5.80575], [0.0, 2.737, 5.80575]]}, "structure_after_relaxing_A": {"symbols": ["O", "O", "O", "O", "O", "O", "O", "O", "O", "O", "O", "O", "Sb", "Sb", "Sb", "Sb", "Na", "Ag", "Na", "Ag"], "cell": [[5.474, 0.0, 0.0], [0.0, 5.474, 0.0], [0.0, 0.0, 7.753705]], "positions": [[1.185465, 1.547628, 7.369781], [3.854734, 1.126295, 0.271292], [1.619266, 4.347705, 7.482414], [4.288535, 3.926372, 0.383924], [0.451453, 0.141553, 1.938426], [2.295692, 2.773891, 1.938426], [1.185465, 1.547628, 4.260777], [3.854734, 1.126295, 3.605561], [1.619266, 4.347705, 4.148144], [4.288535, 3.926372, 3.492928], [5.022547, -0.141553, 5.815279], [3.178308, 2.700109, 5.815279], [-0.0, -0.0, -0.0], [2.737, 2.737, -0.0], [-0.0, -0.0, 3.876853], [2.737, 2.737, 3.876853], [2.772348, -0.163386, 1.938426], [-0.01386, 2.621721, 1.938426], [2.701652, 0.163386, 5.815279], [0.01386, 2.852279, 5.815279]]}}], "superlattice": {"thicknesses_A": {"BiAlO₃": 20.5, "Na₀.₅Ag₀.₅SbO₃": 25.2}, "atoms_held": [1, 3, 6, 8, 11, 14, 17, 20, 23, 26, 29, 31, 34, 36, 39, 42, 45, 48, 51, 53, 56, 59, 63, 66, 70, 73, 76, 79, 82, 85, 89, 92, 95, 98, 102, 105, 108, 111, 115, 118], "structure_before_relaxing_A": {"symbols": ["O", "O", "O", "O", "O", "O", "O", "O", "O", "O", "O", "O", "O", "O", "O", "O", "O", "O", "O", "O", "O", "O", "O", "O", "O", "O", "O", "O", "O", "O", "O", "O", "O", "Al", "Al", "Al", "Al", "Al", "Al", "Al", "Al", "Al", "Al", "Al", "Bi", "Bi", "Bi", "Bi", "Bi", "Bi", "Bi", "Bi", "Bi", "Bi", "Bi", "O", "O", "O", "O", "O", "O", "O", "O", "O", "O", "O", "O", "O", "O", "O", "O", "O", "O", "O", "O", "O", "O", "O", "O", "O", "O", "O", "O", "O", "O", "O", "O", "O", "O", "O", "O", "O", "O", "O", "Sb", "Sb", "Sb", "Sb", "Sb", "Sb", "Sb", "Sb", "Sb", "Sb", "Sb", "Sb", "Sb", "Na", "Na", "Na", "Ag", "Ag", "Ag", "Na", "Na", "Na", "Na", "Ag", "Ag", "Ag"], "cell": [[5.474, 0.0, 0.0], [0.0, 5.474, 0.0], [0.0, 0.0, 45.734149]], "positions": [[1.408315, 1.330054, 45.473532], [1.408315, 1.330054, 7.206513], [1.408315, 1.330054, 14.673643], [4.145315, 1.406946, 7.727747], [4.145315, 1.406946, 15.194877], [1.328685, 4.067054, 45.473532], [1.328685, 4.067054, 7.206513], [1.328685, 4.067054, 14.673643], [4.065685, 4.143946, 7.727747], [4.065685, 4.143946, 15.194877], [0.305095, 0.133444, 1.866783], [0.305095, 0.133444, 9.333913], [0.305095, 0.133444, 16.801043], [2.431905, 2.870444, 1.866783], [2.431905, 2.870444, 9.333913], [2.431905, 2.870444, 16.801043], [1.408315, 1.330054, 3.994182], [1.408315, 1.330054, 11.461312], [1.408315, 1.330054, 18.928442], [4.145315, 1.406946, 3.472948], [4.145315, 1.406946, 10.940078], [4.145315, 1.406946, 18.407208], [1.328685, 4.067054, 3.994182], [1.328685, 4.067054, 11.461312], [1.328685, 4.067054, 18.928442], [4.065685, 4.143946, 3.472948], [4.065685, 4.143946, 10.940078], [4.065685, 4.143946, 18.407208], [5.168905, 5.340556, 5.600348], [5.168905, 5.340556, 13.067478], [3.042095, 2.603556, 5.600348], [3.042095, 2.603556, 13.067478], [3.042095, 2.603556, 20.534608], [0.0, 0.0, -0.0], [0.0, 0.0, 7.46713], [0.0, 0.0, 14.93426], [2.737, 2.737, 7.46713], [2.737, 2.737, 14.93426], [0.0, 0.0, 3.733565], [0.0, 0.0, 11.200695], [0.0, 0.0, 18.667825], [2.737, 2.737, 3.733565], [2.737, 2.737, 11.200695], [2.737, 2.737, 18.667825], [2.829111, 5.173601, 1.866783], [2.829111, 5.173601, 9.333913], [2.829111, 5.173601, 16.801043], [5.381889, 2.436601, 1.866783], [5.381889, 2.436601, 9.333913], [5.381889, 2.436601, 16.801043], [2.644889, 0.300399, 5.600348], [2.644889, 0.300399, 13.067478], [0.092111, 3.037399, 5.600348], [0.092111, 3.037399, 13.067478], [0.092111, 3.037399, 20.534608], [1.185465, 1.547628, 22.08911], [1.185465, 1.547628, 29.842815], [1.185465, 1.547628, 37.59652], [3.854734, 1.126295, 22.744326], [3.854734, 1.126295, 30.498031], [3.854734, 1.126295, 38.251736], [3.854734, 1.126295, 0.271292], [1.619266, 4.347705, 22.201743], [1.619266, 4.347705, 29.955448], [1.619266, 4.347705, 37.709153], [4.288535, 3.926372, 22.856958], [4.288535, 3.926372, 30.610663], [4.288535, 3.926372, 38.364368], [4.288535, 3.926372, 0.383924], [0.451453, 0.141553, 24.41146], [0.451453, 0.141553, 32.165165], [0.451453, 0.141553, 39.91887], [2.295692, 2.773891, 24.41146], [2.295692, 2.773891, 32.165165], [2.295692, 2.773891, 39.91887], [1.185465, 1.547628, 26.733811], [1.185465, 1.547628, 34.487516], [1.185465, 1.547628, 42.241221], [3.854734, 1.126295, 26.078595], [3.854734, 1.126295, 33.8323], [3.854734, 1.126295, 41.586005], [1.619266, 4.347705, 26.621178], [1.619266, 4.347705, 34.374883], [1.619266, 4.347705, 42.128588], [4.288535, 3.926372, 25.965962], [4.288535, 3.926372, 33.719667], [4.288535, 3.926372, 41.473372], [5.022547, 5.332447, 20.534608], [5.022547, 5.332447, 28.288313], [5.022547, 5.332447, 36.042018], [5.022547, 5.332447, 43.795723], [3.178308, 2.700109, 28.288313], [3.178308, 2.700109, 36.042018], [3.178308, 2.700109, 43.795723], [-0.0, 0.0, 22.473034], [-0.0, 0.0, 30.226739], [-0.0, 0.0, 37.980444], [2.737, 2.737, 22.473034], [2.737, 2.737, 30.226739], [2.737, 2.737, 37.980444], [2.737, 2.737, -0.0], [-0.0, 0.0, 26.349887], [-0.0, 0.0, 34.103592], [-0.0, 0.0, 41.857297], [2.737, 2.737, 26.349887], [2.737, 2.737, 34.103592], [2.737, 2.737, 41.857297], [2.772348, 5.310614, 24.41146], [2.772348, 5.310614, 32.165165], [2.772348, 5.310614, 39.91887], [5.46014, 2.621721, 24.41146], [5.46014, 2.621721, 32.165165], [5.46014, 2.621721, 39.91887], [2.701652, 0.163386, 20.534608], [2.701652, 0.163386, 28.288313], [2.701652, 0.163386, 36.042018], [2.701652, 0.163386, 43.795723], [0.01386, 2.852279, 28.288313], [0.01386, 2.852279, 36.042018], [0.01386, 2.852279, 43.795723]]}, "structure_after_relaxing_A": {"symbols": ["O", "O", "O", "O", "O", "O", "O", "O", "O", "O", "O", "O", "O", "O", "O", "O", "O", "O", "O", "O", "O", "O", "O", "O", "O", "O", "O", "O", "O", "O", "O", "O", "O", "Al", "Al", "Al", "Al", "Al", "Al", "Al", "Al", "Al", "Al", "Al", "Bi", "Bi", "Bi", "Bi", "Bi", "Bi", "Bi", "Bi", "Bi", "Bi", "Bi", "O", "O", "O", "O", "O", "O", "O", "O", "O", "O", "O", "O", "O", "O", "O", "O", "O", "O", "O", "O", "O", "O", "O", "O", "O", "O", "O", "O", "O", "O", "O", "O", "O", "O", "O", "O", "O", "O", "O", "Sb", "Sb", "Sb", "Sb", "Sb", "Sb", "Sb", "Sb", "Sb", "Sb", "Sb", "Sb", "Sb", "Na", "Na", "Na", "Ag", "Ag", "Ag", "Na", "Na", "Na", "Na", "Ag", "Ag", "Ag"], "cell": [[5.474, 0.0, 0.0], [0.0, 5.474, 0.0], [0.0, 0.0, 45.734149]], "positions": [[1.121339, 1.616851, 45.56148], [1.408315, 1.330054, 7.206513], [1.412546, 1.32668, 14.688687], [4.145315, 1.406946, 7.727747], [4.16216, 1.42769, 15.161017], [1.617203, 4.412871, 45.531202], [1.328685, 4.067054, 7.206513], [1.308591, 4.054538, 14.684445], [4.065685, 4.143946, 7.727747], [4.034753, 4.173451, 15.174328], [0.263246, 0.146723, 1.844865], [0.305095, 0.133444, 9.333913], [0.243176, 0.142003, 16.800813], [2.382918, 2.82499, 1.888163], [2.431905, 2.870444, 9.333913], [2.476556, 2.879071, 16.798395], [1.353048, 1.359819, 3.981692], [1.408315, 1.330054, 11.461312], [1.350205, 1.389133, 18.865864], [4.054549, 1.334197, 3.483585], [4.145315, 1.406946, 10.940078], [4.218779, 1.557665, 18.497517], [1.340797, 4.078931, 3.999228], [1.328685, 4.067054, 11.461312], [1.295, 4.049295, 18.865779], [4.078929, 4.108034, 3.486115], [4.065685, 4.143946, 10.940078], [4.030668, 4.224932, 18.471994], [5.159237, 5.341858, 5.603788], [5.168905, 5.340556, 13.067478], [3.029986, 2.602674, 5.605822], [3.042095, 2.603556, 13.067478], [3.054822, 2.686275, 20.566195], [0.057227, -0.030876, -0.133297], [0.0, 0.0, 7.46713], [-0.019177, -0.0032, 14.925698], [2.737, 2.737, 7.46713], [2.760619, 2.733379, 14.926687], [-0.011144, -0.023629, 3.737884], [0.0, 0.0, 11.200695], [0.044823, -0.081712, 18.682818], [2.758851, 2.765845, 3.762416], [2.737, 2.737, 11.200695], [2.695523, 2.736779, 18.694293], [2.891786, 5.314242, 1.890001], [2.829111, 5.173601, 9.333913], [2.837563, 5.120386, 16.829351], [5.484974, 2.399413, 1.866359], [5.381889, 2.436601, 9.333913], [5.457257, 2.395963, 16.769963], [2.664873, 0.308708, 5.587056], [2.644889, 0.300399, 13.067478], [0.112595, 3.031209, 5.61007], [0.092111, 3.037399, 13.067478], [0.001032, 2.555949, 20.227556], [1.144536, 1.604487, 22.175803], [1.185465, 1.547628, 29.842815], [1.183144, 1.544489, 37.592737], [3.860307, 1.142078, 22.823376], [3.854734, 1.126295, 30.498031], [3.850103, 1.122459, 38.245893], [3.971974, 1.281125, 0.304686], [1.602678, 4.353142, 22.17154], [1.619266, 4.347705, 29.955448], [1.6174, 4.346251, 37.705548], [4.330422, 3.895083, 22.761861], [4.288535, 3.926372, 30.610663], [4.287053, 3.921779, 38.362402], [4.223322, 4.05595, 0.351503], [0.46368, 0.113218, 24.423812], [0.451453, 0.141553, 32.165165], [0.444642, 0.138455, 39.933095], [2.302804, 2.843529, 24.421145], [2.295692, 2.773891, 32.165165], [2.287932, 2.771577, 39.898445], [1.187562, 1.558119, 26.726855], [1.185465, 1.547628, 34.487516], [1.184804, 1.560364, 42.243764], [3.859844, 1.141397, 26.076091], [3.854734, 1.126295, 33.8323], [3.845563, 1.112527, 41.578851], [1.619449, 4.355995, 26.649236], [1.619266, 4.347705, 34.374883], [1.637688, 4.341805, 42.117696], [4.288526, 3.94123, 25.969767], [4.288535, 3.926372, 33.719667], [4.296549, 3.910421, 41.482976], [5.11551, 5.629022, 20.564811], [5.017705, 5.342749, 28.290201], [5.022547, 5.332447, 36.042018], [5.094583, 5.355249, 43.813215], [3.183527, 2.698461, 28.290401], [3.178308, 2.700109, 36.042018], [3.180494, 2.657174, 43.756396], [-0.003114, -0.001754, 22.496078], [0.0, 0.0, 30.226739], [-0.000529, -0.002335, 37.990053], [2.741247, 2.742125, 22.487851], [2.737, 2.737, 30.226739], [2.735263, 2.734877, 37.971291], [2.710596, 2.789545, -0.105202], [0.002644, 0.008421, 26.359403], [0.0, 0.0, 34.103592], [-0.001695, -0.006345, 41.894596], [2.739488, 2.750124, 26.357692], [2.737, 2.737, 34.103592], [2.736714, 2.727752, 41.816486], [2.771029, 5.314285, 24.436815], [2.772348, 5.310614, 32.165165], [2.769561, 5.30652, 39.915782], [5.458179, 2.628987, 24.435427], [5.46014, 2.621721, 32.165165], [5.451317, 2.608884, 39.917311], [2.736311, -0.021688, 20.355258], [2.703126, 0.173538, 28.300906], [2.701652, 0.163386, 36.042018], [2.749618, 0.135678, 43.749653], [0.017158, 2.857225, 28.294236], [0.01386, 2.852279, 36.042018], [0.03843, 2.870037, 43.811139]]}}, "run_times": ["r²SCAN relaxation of a strained layer in the DFT code, 4 runs (20 atoms): 23 to 61 s each on 16 vCPUs (AMD EPYC, Intel Xeon).", "r²SCAN bands and permittivity of a strained layer in the DFT code, 2 runs (20 atoms): 41 to 66 s each on 16 vCPUs (AMD EPYC).", "r²SCAN, HSE06, dielectric-dependent hybrid and spin–orbit levels of a strained layer in the DFT code, 2 runs (20 atoms): 66 to 197 s each on 16 vCPUs (AMD EPYC, Intel Xeon).", "r²SCAN relaxation of the superlattice (120 atoms): 339 s on 16 vCPUs (AMD EPYC)."]}